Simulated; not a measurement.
{"formula": "BaMgBiF", "space_group": "P4/nmm", "property": "point defect", "of": {"defect": "Bi on F's site"}, "method": {"name": "r²SCAN+rVV10 supercell at one k-point, searched from several starting structures in PBEsol, relaxed in VASP, given its energies by single points in our DFT code, corrected for its size, and set against HSE06's band edges", "program": "VASP 6.6.1 for the supercells' structures, with our DFT code for their energies, our DFT code for the band edges and the permittivity, and pydefect 0.10.1 for the correction", "known_error": "This sort of defect wasn't checked systematically, but donors' levels deeper than 0.1 eV were 0.4 eV from measured ones on average, and anion vacancies' 0.6 eV; formation energies were 0.5 eV off for Schottky and Frenkel pairs, nearly all in halides, and a like calculation of neutral oxygen vacancies was 0.8 eV off. All those tests but the oxygen vacancies' had VASP's energies for the supercells, and not our DFT code's. The cells weren't relaxed again in our DFT code, which would usually change the energies only slightly. A capture's relaxation and emission peak are more sensitive to that."}, "notes": ["Charges from +2 to −2 were calculated, in a supercell of 48 atoms whose images lie 10.4 Å apart. There, at one mean-value k-point, away from Γ, VASP relaxed 16 defect structures with PBEsol, and then, with r²SCAN+rVV10, the best at each charge that the defect held. A relaxation stops, often at its first step in the second functional, once it is predicted to gain under 4 meV more in the first or 8 meV in the second, and that gain is counted. One that runs out of steps may have up to 50 meV left. The size correction (after Kumagai and Oba) uses a static permittivity of 14.4 to 15.7 by axis.", "F₂ is taken as no richer than at 1000 K and 1 bar, and all else is at 0 K.", "The remaining notes are on the crystal's structure and ground state.", "Without spin–orbit coupling, the gap in r²SCAN+rVV10 of a compound of Pb, Bi or Po can be far wider than the real one, as it is in PbTe and Bi₂Te₃.", "With spin–orbit coupling a gap in r²SCAN+rVV10 is usually too narrow, so it needn't be nearer the real one than the gap without."], "caution": "Some of these results are doubtful; see the notes after them.", "values": {"host_band_gap_eV": 1.5, "stable_charges": [2, 1, 0, -1], "transition_levels": [{"charges": "+2/+1", "above_valence_band_eV": 0.46, "below_conduction_band_eV": 1.04}, {"charges": "+1/0", "above_valence_band_eV": 0.56, "below_conduction_band_eV": 0.94}, {"charges": "0/-1", "above_valence_band_eV": 1.18, "below_conduction_band_eV": 0.32}], "formation_energy_with_fermi_level_at_valence_band_top_eV": {"+2": null, "+1": 3.18, "0": null, "-1": 4.92, "-2": 6.58}, "formation_energy_with_fermi_level_in_mid_gap_eV": 3.75, "growth_for_these_energies": {"favours_the_defect": "most", "chemical_potentials_from_elements_at_0_K_eV": {"Bi": -0.2, "F": -5.41}, "in_equilibrium_with": ["solid BaMgBi₂ from our own calculations"]}, "opposite_growth": {"chemical_potentials_from_elements_at_0_K_eV": {"Bi": -1.71, "F": -5.89}, "in_equilibrium_with": ["elemental Mg", "solid BaF₂ from the Materials Project"], "adds_to_formation_energy_eV": 1.03}, "unpaired_electrons": {"+2": null, "+1": 1, "0": null, "-1": 1}, "capture_of_a_carrier": {"charge_before": 1, "captures": "electron", "zero_phonon_line_eV": 0.94, "relaxation_energy_eV": 0.48, "mean_phonon_energy_meV": 11, "huang_rhys_factor": null, "classical_barrier_to_nonradiative_capture_eV": 0.11, "emission_peak_if_radiative_eV": 0.45, "emission_width_at_300_K_eV": 0.37}}, "structure": {"origin_choice": 2, "cell": {"a": 4.656, "c": 9.748}, "sites": [["Ba", "2c", 0.25, 0.25, 0.3655], ["Mg", "2a", 0.75, 0.25, 0], ["Bi", "2c", 0.25, 0.25, 0.8156], ["F", "2b", 0.75, 0.25, 0.5]], "relaxed_in": "r²SCAN+rVV10", "starting_structure": "a calculated one, made by putting other elements into a structure from the Materials Project or the Crystallography Open Database and relaxing it with the learned potential PET-OMat"}, "ground_state": {"method": "r²SCAN+rVV10", "program": "our DFT code", "energy_above_hull_meV_per_atom": 0, "magnetic_order": "none"}, "notes_on_the_results": {"notes": ["Aligned by the mean electrostatic potential, HSE06's valence-band top lies 0.17 eV below r²SCAN+rVV10's, and its conduction-band bottom 0.04 eV above r²SCAN+rVV10's, whose gap is 1.29 eV with the supercell's settings. These values leave out spin–orbit coupling, which narrows the ground state's gap by 0.56 eV. Unless it is said below, a deep level stays put while those edges move, so its depth changes by that edge's shift.", "The formation energies and levels are from single points in our DFT code with r²SCAN+rVV10, at the same k-point, on the structures that VASP relaxed: the perfect cell's and the defect's at charges of +2, +1, 0, −1 and −2. The elements' energies are our DFT code's too, as the chemical potentials are. The structures, the spins, the orbitals that decide which states count and the relaxation that follows a capture are VASP's. So are r²SCAN's own gap and band edges above.", "At a charge of −1, with one unpaired electron and 58% of the atoms' spin on one Bi, it has 4 Ba at 3.06 to 3.29 Å, 1 Bi at 3.30 Å and 2 F at 3.39 Å, where F had 4 Ba at 2.67 Å and 2 F at 3.29 Å, and lies 0.6 Å off the site, and one Ba atom has moved 0.8 Å away from the defect's site. At a charge of 0, it has 1 Bi at 3.00 Å, 4 Ba at 3.15 to 3.48 Å and 2 F at 3.34 Å, where F had 4 Ba at 2.67 Å and 2 F at 3.29 Å, and lies 0.9 Å off the site, and one F atom has moved 0.9 Å away from the defect's site. At a charge of +1, with one unpaired electron and 69% of the atoms' spin on three Bi, it has 2 Bi at 3.01 to 3.06 Å, 4 Ba at 3.12 to 3.63 Å and 1 Mg at 3.12 Å, where F had 4 Ba at 2.67 Å, and lies 1.6 Å off the site, and 2 Ba atoms have moved 0.8 Å away from the defect's site. At a charge of +2, it has 2 Bi at 2.95 Å, 4 Ba at 3.14 to 3.55 Å and 1 Mg at 3.43 Å, where F had 4 Ba at 2.67 Å, and lies 1.4 Å off the site, and 2 Ba atoms have moved 0.8 Å away from the defect's site.", "At a charge of +1 the defect can capture an electron from the conduction-band bottom, which frees 0.94 eV. The atoms then move, by 25.7 amu^½ Å in mass-weighted distance, and give 0.48 eV to phonons, so the emission peaks at 0.45 eV. Of that relaxation, 0.12 eV is the correction for the cell's size, mostly for the ions' polarisation beyond it. The motion and its forces are only those within the cell. By the forces that set off that motion, the phonons' mean energy is 11 meV, and so the Huang–Rhys factor is 46. That makes the band 0.17 eV wide at half its height in the cold, and 0.37 eV at 300 K. The two states' parabolas cross 0.11 eV up, which is the classical barrier to capture without light. Any error in HSE06's gap passes into these energies. Stiff modes rule the phonons' mean energy, and far softer ones the atoms' motion, so that Huang–Rhys factor can't be trusted. In our tests in GaN, this method's emission peaks were 0.15 to 0.9 eV too low.", "The charge +1 is stable by only 0.05 eV, which is within this method's error, so it may not be stable at all. Only the nearest neighbours are listed, so longer bonds may be left out.", "With two or more holes, this defect may have a lower structure than the search found, since the atoms around it can then bond or move in more ways than were tried. So the values that this is likeliest to change aren't given, and the others are for the structures that were found."]}, "run_times": {"this_property": ["Our DFT code, r²SCAN single point, 2 runs (8 atoms): 9 s (75 k-points) and 16 s (192 k-points) on 4 vCPUs (AMD EPYC).", "Our DFT code, r²SCAN single point with band energies, 2 runs (8 atoms, 75 k-points): 7 s (bands at 3 k-points) and 25 s (bands at 58 k-points) on 4 vCPUs (AMD EPYC).", "Our DFT code, HSE06 single point (8 atoms, 64 k-points): 24 s on 16 vCPUs (AMD EPYC).", "Our DFT code, r²SCAN single point with band energies (8 atoms, 147 k-points, bands at 4 k-points): 11 s on 4 vCPUs (AMD EPYC).", "Our DFT code, r²SCAN DFPT Γ-point phonons, permittivity and Born charges with their ground state (8 atoms, 100 k-points, 500-point k-mesh for the density and further k-points of its own for the field's response): 59 s on 16 vCPUs (AMD EPYC).", "pydefect, finite-size charge corrections, 17 runs: 2 to 3 s each on 4 vCPUs, summing to 37 s.", "Our DFT code, r²SCAN+rVV10 single point, 6 runs (48 atoms, 1 k-point): from 23 s to 4.9 min (spin-polarised, charged cell) on 4 vCPUs (Intel Xeon), summing to 13 min.", "Our DFT code, r²SCAN+rVV10 single point with band energies (8 atoms, 147 k-points, bands at 4 k-points): 8 s on 4 vCPUs (Intel Xeon).", "Its runs, timed or not, include those on the perfect crystal, and any on an element, but not those behind its hull of competing phases."]}}